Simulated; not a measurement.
{"formula": "CuSnF5", "space_group": "C2/c", "property": "magnetic ground state among collinear orders", "method": {"name": "r²SCAN", "program": "dft", "known_error": "On insulators without a U in our tests, it told rightly whether a magnet has a net moment or is an antiferromagnet in 124 of 135, missed measured ordered moments by 0.4 μB on average, and gave an order to 9 of 22 that really have none. Its competing phases and elements may have used one too. Put on one zero, their energies agreed within 0.13 meV per atom in nine of ten, but about one magnetic run in fifty ended in another state."}, "notes": ["The values leave out spin–orbit coupling.", "r²SCAN puts Cu's and Ag's filled d levels too high, so such a compound's gap is typically 1 to 2 eV too narrow, and can close."], "structure": {"cell": {"a": 8.682, "b": 6.69, "c": 8.032, "beta": 117.47}, "sites": [["Cu", "4e", 0, 0.503, 0.25], ["Sn", "4a", 0, 0, 0], ["F", "4e", 0, 0.9272, 0.25], ["F", "8f", 0.0408, 0.2813, 0.4671], ["F", "8f", 0.2479, 0.4447, 0.8627]], "relaxed_in": "r²SCAN", "starting_structure": "a calculated one from the Alexandria database"}, "values": {"magnetic_order": "none", "kind_of_order_is_decided_in_this_method": true, "net_moment_μB_per_formula_unit": 0.0}, "ground_state": {"method": "r²SCAN", "program": "dft", "energy_above_hull_meV_per_atom": 95}, "notes_on_the_results": {"notes": ["No lower state came from starting with parallel or opposed spins."]}}